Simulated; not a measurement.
{"formula": "Cd2TeSe", "space_group": "P3m1", "property": "band gap under pressure", "method": {"name": "r²SCAN+rVV10, from cells of slightly less and more volume with the shape and atoms relaxed, at 0 K", "program": "dft", "known_error": "In our tests of r²SCAN on nine mostly stiff crystals without moments, the gap's dE/d ln V was on average 1.0 eV from the measured one and its dE/dP 7 meV per GPa, though a soft crystal's error per GPa can be many times that."}, "notes": ["The slopes leave out spin–orbit coupling, which can change them.", "The remaining notes are on the crystal's structure and ground state.", "Without spin–orbit coupling, a narrow gap in r²SCAN+rVV10 of a compound of Sb, Te, Hg or Tl can be too wide as well as too narrow.", "With spin–orbit coupling a gap in r²SCAN+rVV10 is usually too narrow, so it needn't be nearer the real one than the gap without."], "caution": "The crystal's structure or ground state is in some doubt; see the notes after the results.", "values": {"gap_slope_with_pressure_meV_per_GPa": 29.6, "gap_slope_with_log_volume_eV": -1.4, "least_direct_gap_slope_with_log_volume_eV": -1.4, "hydrostatic_bulk_modulus_GPa": 47.2}, "structure": {"cell": {"a": 4.459, "c": 7.303}, "sites": [["Cd", "1a", 0, 0, 0], ["Cd", "1b", "1/3", "2/3", 0.4678], ["Te", "1a", 0, 0, 0.613], ["Se", "1b", "1/3", "2/3", 0.1059]], "relaxed_in": "r²SCAN+rVV10", "starting_structure": "a calculated one from the Materials Project"}, "ground_state": {"method": "r²SCAN+rVV10", "program": "dft", "energy_above_hull_meV_per_atom": 21, "band_gap_eV": 0.64, "band_gap_with_spin_orbit_eV": 0.39, "magnetic_order": "none"}, "notes_on_the_results": {"notes": ["With 2% less and more volume (steps of 0.02 in ln V), and the shape and atoms relaxed, the pressure changes by +0.99 and −0.90 GPa, which is a bulk modulus of 47.2 GPa. Each 1% of volume changes a by 0.35% and c by 0.30%.", "The r²SCAN+rVV10 gap changes by +27 meV when squeezed and by −28 meV when stretched, so dE/d ln V is −1.40 eV and dE/dP is 29.6 meV per GPa.", "The gap stays direct, so the least direct gap has nearly the same slope.", "The remaining notes are on the crystal's structure and ground state.", "Another structure of this formula, one from the Materials Project in space group P-4m2, lies 6 meV per atom below the crystal."]}, "run_times": {"this_property": ["r²SCAN+rVV10 relaxation in a fixed cell, 5 runs (4 atoms, 375 k-points): from 13 s (1 step) to 40 s (4 steps) on 4 vCPUs, summing to 2.0 min.", "r²SCAN+rVV10 single point with band energies, 3 runs (4 atoms, 240 k-points, bands at 46 k-points): 9 to 13 s each on 4 vCPUs (AMD EPYC), summing to 31 s.", "Together these used 10 vCPU-minutes."]}}